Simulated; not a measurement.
{"formula": "Pt2SnBi3", "space_group": "Pm", "property": "Bader charges", "method": {"name": "r²SCAN+rVV10, with Bader's analysis of the density", "program": "our DFT code", "known_error": "In our tests on over 100 crystals, our DFT code's and VASP's mean charges of an element differed by 0.01 e in the median, and by about 0.3 e at most, in perchlorates, where our DFT code's match a calculation with all the electrons."}, "notes": ["Sites are numbered by element in the order of the structure's list, and are given only where an element's atoms differ by 0.05 e or more.", "A Bader charge is not an oxidation state: in a salt it's usually smaller, and in an alloy it also counts how the atoms share the space.", "Our own script averages the atoms' charges, and gives any maximum of the density on a bond between two like atoms of a non-metal or metalloid to those atoms.", "Electrons between the atoms, as in an electride, count as an atom's unless the density has a maximum there.", "The values leave out spin–orbit coupling."], "structure": {"cell": {"a": 5.571, "b": 4.038, "c": 6.805, "beta": 90.51}, "sites": [["Pt", "1a", 0, 0, 0], ["Pt", "1b", 0.4872, 0.5, 0.4896], ["Sn", "1a", 0.2134, 0, 0.3521], ["Bi", "1a", 0.7946, 0, 0.6247], ["Bi", "1b", 0.2842, 0.5, 0.8536], ["Bi", "1b", 0.7097, 0.5, 0.1335]], "relaxed_in": "r²SCAN+rVV10", "starting_structure": "a calculated one, made by putting other elements into a structure from the Materials Project or the Crystallography Open Database and relaxing it with the learned potential PET-OMat"}, "values": {"mean_charges_e": {"Pt": -0.96, "Sn": 0.66, "Bi": 0.42}, "charges_of_unlike_sites_e": {"Pt1": -0.93, "Pt2": -0.98, "Bi1": 0.32, "Bi2": 0.46, "Bi3": 0.48}, "mean_basin_volumes_Å3": {"Pt": 24.4, "Sn": 23.0, "Bi": 27.1}}, "ground_state": {"method": "r²SCAN+rVV10", "program": "our DFT code", "energy_above_hull_meV_per_atom": 21, "magnetic_order": "none"}, "run_times": {"this_property": ["Our DFT code, r²SCAN+rVV10 single point with Bader charges (6 atoms, 560 k-points): 13 s on 16 vCPUs (AMD EPYC)."]}}